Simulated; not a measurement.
{"formula": "Na2Ge2S5", "space_group": "Cmcm", "property": "relaxed structure and formation energy", "method": {"name": "r²SCAN", "program": "dft", "known_error": "On compounds other than oxides and halides in our tests, it missed measured formation enthalpies by 0.06 eV per atom and volumes by 1.6% on average. Its competing phases and elements may have used any of our builds. Put on one zero, their energies agreed within 0.13 meV per atom in nine of ten, but about one magnetic run in fifty ended in another state."}, "notes": ["A learned potential took the relaxation's first steps, and DFT finished it. No distortion of lower symmetry was looked for, except any that an order of spins or orbitals brings, so the crystal may be unstable against one.", "The hull is built from a list of measured and predicted phases of these elements, in the same method. Most of those were relaxed by a learned potential and then loosely by DFT, which in a few left the potential's cell as it was.", "A label such as Na1 counts that element's sites, in the structure's order.", "The formation energy is relative to bcc Na, diamond Ge and orthorhombic S₈.", "A real form can lie above another if it is made at high pressure or temperature. DFT can also misrank two forms, as r²SCAN puts rutile above anatase, and hcp Co above bcc.", "The gap in r²SCAN is typically 20 to 30% too narrow, by our tests."], "structure": {"cell": {"a": 12.898, "b": 12.924, "c": 10.589}, "sites": [["Na", "8e", 0.1486, 0, 0], ["Na", "8g", 0.1635, 0.2524, 0.25], ["Ge", "8f", 0, 0.2554, 0.5807], ["Ge", "8g", 0.1384, 0.546, 0.25], ["S", "4c", 0, 0.4436, 0.25], ["S", "4c", 0, 0.8462, 0.25], ["S", "8f", 0, 0.1571, 0.0829], ["S", "8g", 0.2255, 0.9522, 0.25], ["S", "16h", 0.1446, 0.3524, 0.5779]], "relaxed_in": "r²SCAN", "before_relaxation": {"source": "a measured one from the Crystallography Open Database", "space_group": "Cmcm", "cell": {"a": 12.847, "b": 12.901, "c": 10.476}, "sites": [["Na", "8e", 0.1489, 0, 0], ["Na", "8g", 0.1642, 0.2528, 0.25], ["Ge", "8f", 0, 0.2556, 0.5818], ["Ge", "8g", 0.1378, 0.5457, 0.25], ["S", "4c", 0, 0.4435, 0.25], ["S", "4c", 0, 0.8451, 0.25], ["S", "8f", 0, 0.1571, 0.0827], ["S", "8g", 0.2255, 0.9514, 0.25], ["S", "16h", 0.1443, 0.353, 0.577]]}}, "values": {"formation_energy_eV_per_atom": -0.809, "energy_above_hull_meV_per_atom": 7, "cohesive_energy_eV_per_atom": 3.55, "band_gap_eV": 3.08, "gap_is_direct": false, "least_direct_gap_eV": 3.09, "density_g_per_cm3": 2.65, "volume_Å3_per_atom": 24.52, "magnetic_order": "none", "dimensions_of_bonding": 3, "is_polar": false, "nearest_neighbours_Å": {"Ge–S": 2.13, "Na–S": 2.89}, "neighbours": {"Na1": "6 S (2 at 2.89, 2 at 2.93 and 2 at 3.38 Å) [NaS₆ octahedron, uneven bonds, angles 68 to 111°; 2 more S at 3.83 Å]", "Na2": "6 S at 2.95 to 3.36 Å [2 more S at 3.71 Å]", "Ge1 and Ge2": "4 S at 2.13 to 2.25 Å [GeS₄ tetrahedron]", "S1 and S5": "2 Ge at 2.22 to 2.25 Å (107° apart) and 2 Na at 3.25 to 3.38 Å", "S2": "2 Ge at 2.22 Å (108° apart)", "S3": "1 Ge at 2.15 Å and 4 Na (2 at 2.93 and 2 at 3.02 Å)", "S4": "1 Ge at 2.13 Å and 3 Na (2 at 2.89 and 1 at 2.95 Å)"}, "shortest_distances_of_other_pairs_Å": {"Ge–Ge": 3.57, "Na–Ge": 3.69, "Na–Na": 3.83}, "lowest_mixture_of_other_formulas": [{"formula": "Na2GeS3", "space_group": "P2_1/c", "share_of_atoms": 0.667, "formation_energy_eV_per_atom": -1.001, "structure_is_from": "the Materials Project"}, {"formula": "GeS2", "space_group": "P2_1/c", "share_of_atoms": 0.333, "formation_energy_eV_per_atom": -0.402, "structure_is_from": "the Materials Project"}], "energy_above_that_mixture_meV_per_atom": -8}, "measured": ["Measured at an unlisted temperature: a = 12.847 Å, b = 12.901 Å and c = 10.476 Å (Revue de Chimie Minerale 8, 477, 1971; COD 1538474). The relaxed volume is 1.7% larger. In the measured cell, the relaxed fractional coordinates put every atom within 0.02 Å of its measured place.", "Measured on Na2Ge2S5 (orthorhombic): density 2.69 g/cm³.", "Measured: volume 24.11 Å³/atom (diffraction)."], "notes_on_the_results": {"notes": ["Through its 6 S, Na1 shares edges with 3 Na and 2 Ge, and corners with 6 Na (Na–S–Na 111 to 157°) and 4 Ge. Through its 6 S, Na2 shares a face with 1 Na, edges with 2 Na and 2 Ge, and corners with 4 Na (Na–S–Na 111 to 157°) and 5 Ge. Through its 4 S, Ge1 shares corners with 8 Na and 3 Ge (Ge–S–Ge 107 to 108°). Through its 4 S, Ge2 shares edges with 4 Na, and corners with 1 Na and 3 Ge (Ge–S–Ge 107°).", "The crystal lies 7 meV per atom above another structure of this formula, one built by analogy with a form of Na₂Ge₂Se₅, in space group Pna2_1. That structure has a formation energy of −0.816 eV per atom and 23.7 Å³ per atom, and is listed with 36 atoms in its primitive cell. On its own mesh of k-points, that structure's gap is 2.8 eV in r²SCAN.", "The relaxed crystal is itself among the listed phases, one from the Materials Project, and the Materials Project or the COD lists a sample in its space group.", "No moments survive from a start with parallel spins.", "The band gap is indirect, from the zone-boundary point k = (0.5, 0.5, 0) to the zone-boundary point k = (0, 1, 0). The least direct gap lies at the zone-boundary point k = (0, 1, 0). Here k is in the reciprocal axes of the conventional cell."]}, "run_times": {"relaxation_and_ground_state": ["The learned potential PET-MAD, first guess at the structure, which DFT may not use (36 atoms): 13 s on 4 vCPUs (AMD EPYC).", "r²SCAN single point, 2 runs (36 atoms): 16 s (16 k-points, spin-polarised) and 16 s (48 k-points) on 16 vCPUs (AMD EPYC).", "r²SCAN relaxation (36 atoms, 16 k-points, 5 steps): 15 s on 16 vCPUs (AMD EPYC).", "r²SCAN single point with band energies, 3 runs (36 atoms, 16 k-points): from 17 s (bands at 15 k-points) to 26 s (bands at 37 k-points) on 16 vCPUs (AMD EPYC), summing to 67 s.", "Together these used 31 vCPU-minutes."]}}